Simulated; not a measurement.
{"series": "Ions by the loss of NH3 from BHₙ(NH3), in the gas", "what_changes": "the number of H ligands, n", "about": "These values are gathered from the members' own records, and the series may have further members that aren't given here. A pair of members is compared in the methods that have both. The methods disagree on it if two put it in opposite orders, each by more than any stated margin, and it's otherwise too close to tell if one is within that margin. Signs are counted likewise. A percentage is null where the mean size is within the margin. Agreement between methods doesn't show that they're right.", "quantities": [{"quantity": "the threshold at 0 K of dissociative ionisation, in eV", "methods_and_checks": ["A threshold is the least energy that an electron has to bring for the parts at rest, with no barrier or resonance calculated, and a negative one means that the step gives out energy. Single points in PySCF, in a triple-zeta basis with diffuse functions (quadruple zeta for CCSD(T)), on ωB97X-D3(BJ) structures, with a shared spin–orbit shift and, unless the value is vertical, zero-point energy. A member may never have been made. Each ion has the lowest form that any start reached. Other isomers weren't searched for, and may lie lower. The check that follows covers only the members that are marked as within it. On 16 measured thresholds of dissociative ionisation (of halomethanes, three hydrides and three carbonyls), ωB97M-V is off by a mean of 0.25 eV (2.1%), which passes the limit of 3% that was set beforehand, as do its trends."], "members": [{"member": "e⁻ + B(NH3) → B⁺ + NH3 + 2 e⁻", "ωB97M-V": 8.79, "PBE0-D3(BJ)": 9.39, "r²SCAN-D4": 9.5, "B2GP-PLYP-D3(BJ)": 8.98, "CCSD(T)": 8.71}, {"member": "e⁻ + BH(NH3) → BH⁺ + NH3 + 2 e⁻", "note": "The methods disagree on the spin of BH(NH3): the triplet is lower in PBE0-D3(BJ), by up to 0.04 eV. The relaxed BH(NH3) is taken as the singlet in every method. In the reference determinant of CCSD(T), BH(NH3) is a mixture of spins (⟨S²⟩ is 0.42, against 0.00 for a pure singlet), which makes CCSD(T) less sure.", "ωB97M-V": 10.41, "PBE0-D3(BJ)": 10.39, "r²SCAN-D4": 10.51, "B2GP-PLYP-D3(BJ)": 10.17, "CCSD(T)": 10.31}, {"member": "e⁻ + BH2(NH3) → BH2⁺ + NH3 + 2 e⁻", "ωB97M-V": 9.45, "PBE0-D3(BJ)": 9.87, "r²SCAN-D4": 9.96, "B2GP-PLYP-D3(BJ)": 9.44, "CCSD(T)": 9.49}, {"member": "e⁻ + BH3(NH3) → BH3⁺ + NH3 + 2 e⁻", "ωB97M-V": 13.01, "PBE0-D3(BJ)": 13.03, "r²SCAN-D4": 12.94, "B2GP-PLYP-D3(BJ)": 12.94, "CCSD(T)": 13.11}], "agreement": {"margin": 0.05, "all methods": {"on_each_member's_sign": {"agree": 4, "disagree": 0}, "on_each_pair's_order": {"agree": 6, "disagree": 0}}, "PBE0-D3(BJ) against ωB97M-V": {"on_each_member's_sign": {"agree": 4, "disagree": 0}, "on_each_pair's_order": {"agree": 6, "disagree": 0}, "mean_difference": 0.255, "mean_absolute_difference_as_percent_of_the_mean_size": 2.5, "mean_absolute_difference_in_changes_between_members_as_percent_of_their_mean_size": 16.6}, "r²SCAN-D4 against ωB97M-V": {"on_each_member's_sign": {"agree": 4, "disagree": 0}, "on_each_pair's_order": {"agree": 6, "disagree": 0}, "mean_difference": 0.313, "mean_absolute_difference_as_percent_of_the_mean_size": 3.3, "mean_absolute_difference_in_changes_between_members_as_percent_of_their_mean_size": 20.2}, "B2GP-PLYP-D3(BJ) against ωB97M-V": {"on_each_member's_sign": {"agree": 4, "disagree": 0}, "on_each_pair's_order": {"agree": 6, "disagree": 0}, "mean_difference": -0.0325, "mean_absolute_difference_as_percent_of_the_mean_size": 1.2, "mean_absolute_difference_in_changes_between_members_as_percent_of_their_mean_size": 9.9}, "CCSD(T) against ωB97M-V": {"on_each_member's_sign": {"agree": 4, "disagree": 0}, "on_each_pair's_order": {"agree": 6, "disagree": 0}, "mean_difference": -0.01, "mean_absolute_difference_as_percent_of_the_mean_size": 0.8, "mean_absolute_difference_in_changes_between_members_as_percent_of_their_mean_size": 5.3}}}, {"quantity": "the threshold at 0 K of dissociative attachment, with the electron on what remains, in eV", "methods_and_checks": ["A threshold is the least energy that an electron has to bring for the parts at rest, with no barrier or resonance calculated, and a negative one means that the step gives out energy. Single points in PySCF, in a triple-zeta basis with diffuse functions (quadruple zeta for CCSD(T)), on ωB97X-D3(BJ) structures, with a shared spin–orbit shift and, unless the value is vertical, zero-point energy. A member may never have been made. Each ion has the lowest form that any start reached. Other isomers weren't searched for, and may lie lower. Thresholds of attachment aren't checked against measurements."], "members": [{"member": "e⁻ + B(NH3) → B⁻ + NH3", "ωB97M-V": 0.22, "PBE0-D3(BJ)": 0.28, "r²SCAN-D4": 0.17, "B2GP-PLYP-D3(BJ)": 0.29, "CCSD(T)": 0.23}, {"member": "e⁻ + BH(NH3) → BH⁻ + NH3", "note": "The methods disagree on the spin of BH(NH3): the triplet is lower in PBE0-D3(BJ), by up to 0.04 eV. The relaxed BH(NH3) is taken as the singlet in every method. In the reference determinant of CCSD(T), BH(NH3) is a mixture of spins (⟨S²⟩ is 0.42, against 0.00 for a pure singlet), which makes CCSD(T) less sure.", "ωB97M-V": 0.54, "PBE0-D3(BJ)": 0.47, "r²SCAN-D4": 0.62, "B2GP-PLYP-D3(BJ)": 0.51, "CCSD(T)": 0.42}, {"member": "e⁻ + BH2(NH3) → BH2⁻ + NH3", "note": "The singlet of BH2⁻ lies too close to its triplet to be sure of its spin.", "ωB97M-V": 1.03, "PBE0-D3(BJ)": 1.04, "r²SCAN-D4": 0.92, "B2GP-PLYP-D3(BJ)": 1.09, "CCSD(T)": 1.02}], "agreement": {"margin": 0.05, "all methods": {"on_each_member's_sign": {"agree": 3, "disagree": 0}, "on_each_pair's_order": {"agree": 3, "disagree": 0}}, "PBE0-D3(BJ) against ωB97M-V": {"on_each_member's_sign": {"agree": 3, "disagree": 0}, "on_each_pair's_order": {"agree": 3, "disagree": 0}, "mean_difference": 0.0, "mean_absolute_difference_as_percent_of_the_mean_size": 7.8, "mean_absolute_difference_in_changes_between_members_as_percent_of_their_mean_size": 16.0}, "r²SCAN-D4 against ωB97M-V": {"on_each_member's_sign": {"agree": 3, "disagree": 0}, "on_each_pair's_order": {"agree": 3, "disagree": 0}, "mean_difference": -0.0267, "mean_absolute_difference_as_percent_of_the_mean_size": 13.4, "mean_absolute_difference_in_changes_between_members_as_percent_of_their_mean_size": 23.5}, "B2GP-PLYP-D3(BJ) against ωB97M-V": {"on_each_member's_sign": {"agree": 3, "disagree": 0}, "on_each_pair's_order": {"agree": 3, "disagree": 0}, "mean_difference": 0.0333, "mean_absolute_difference_as_percent_of_the_mean_size": 8.9, "mean_absolute_difference_in_changes_between_members_as_percent_of_their_mean_size": 12.3}, "CCSD(T) against ωB97M-V": {"on_each_member's_sign": {"agree": 3, "disagree": 0}, "on_each_pair's_order": {"agree": 3, "disagree": 0}, "mean_difference": -0.04, "mean_absolute_difference_as_percent_of_the_mean_size": 7.8, "mean_absolute_difference_in_changes_between_members_as_percent_of_their_mean_size": 16.0}}}]}